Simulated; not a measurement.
{"material": "YPdGa", "space_group": "Pnma (62)", "method": "Plane-wave PAW DFT in our DFT code, on a perfect, fully ordered crystal, which may really be disordered, or stable only at another pressure or temperature. The main method, r²SCAN, relaxed it at 0 K within its space group, and searched its primitive cell for a lower electronic or magnetic state. Its Fermi surface is in r²SCAN, PBEsol, LAK (the meta-GGA of Lebeda, Aschebrock and Kümmel), HSE06 and r²SCAN with spin–orbit coupling, all from that structure and any moments, with no further search. Spin–orbit coupling is left out unless it's named. The interpolated bands were cut into sheets at a row of energies, for a thermal mean at 295 K, and Chambers's formula was summed over the electrons' semiclassical orbits on them, without magnetic breakdown. Except in any section on phonons, the scattering isn't calculated. Every state is assumed to have either the same mean free path λ or the same relaxation time, whose size then cancels from the weak-field Hall coefficient. In r²SCAN, PBEsol, LAK and r²SCAN with spin–orbit coupling the sheets are the program's coarser ones, since the run with the usual ones failed. The Hall tensors for assumed scattering in r²SCAN, PBEsol, LAK and r²SCAN with spin–orbit coupling, at 295 K, and any bands' parts of them, come instead from further runs, in which our own code summed the weak-field limit of Chambers's formula over the sheets' triangles, with no orbits. Those sheets were cut at the usual accuracy, though in PBEsol, LAK and r²SCAN with spin–orbit coupling without the program's optional refinement.", "definitions": "The Hall tensor R is that of E = (R B) × J, and is negative for electrons. Its mean is a third of its trace. The Hall density is 1/|eR|, from that mean, and counts the carriers only for a single round pocket. ρλ is the resistivity times an equal path, and its mean is that of the mean conductivity. The Hall mobility is the size of the mean R over the mean resistivity, so in an anisotropic metal it mixes directions. It's left out where the anisotropy is extreme, or puts it above the mobility for every choice of axes. The ballistic conductance is per area of the named plane. x lies along a, y in the plane of a and b, and z at right angles to both.", "tests": "Our tests, as shares of a Hall tensor's largest component (or of 0.5e-10 m³/C, if that is more), for assumed scattering: in the main method, finer meshes and sheets moved about 4,000 metals' tensors at 0 K by a median 0.3%, about one in 100 by over 10%, and the worst by 56%. Our own sum over the triangles stands in for the orbits where the usual sheets failed, where ρλ differs over tenfold between directions, or where the tensors at 0 and 295 K lie very far apart. In PBEsol, VASP with BoltzTraP2 repeated 131 cells of up to 8 atoms within a median 2.5% for equal paths and 5% for equal times, though a tenth were over about 20% off, and the worst 73%. The finer settings moved the mean transverse magnetoresistance at 100 T nm by a median 0.3% of itself and up to 20%, where it's over 0.001%. HSE06's k-mesh is twice as coarse as the others', and neither it nor the phonons' meshes were tested.", "lab_check": "Our Hall coefficients missed their lab check, which was fixed beforehand for equal paths. In 15 nonmagnetic compounds at room temperature, two of them silicides and none an aluminide, the main method's differed from the measured ones by a median 59%, with one sign wrong, and 5 of 14 elements' signs were wrong too. For equal times the compounds' differed by 57%, with no sign wrong. With the phonons' own scattering they differed by 39%, with no sign wrong, in the 14 that gave a value. Most of the measurements are of films or were read off figures, and three doubtful ones were left out. Other studies of three of our worst misses, which we looked for only afterwards, differ from those used by up to tenfold and lie nearer to ours, so these figures may overstate our errors up to twofold.", "series": ["Crystals in Pnma with 4 Ga, 4 Pd and 4 X in the primitive cell: Hall coefficients", "Crystals in Pnma with 4 Ga, 4 Y and 4 X in the primitive cell: Hall coefficients", "Crystals in Pnma with 4 Pd, 4 Y and 4 X in the primitive cell: Hall coefficients"], "doubts": ["Some of these results are doubtful; see the notes after them."], "with_the_phonons'_scattering": "Its phonons weren't calculated, so its stability is unchecked too.", "Hall_coefficient_at_295_K_for_assumed_scattering_1e-10_m3_C": {"r²SCAN": {"equal_mean_free_paths": {"field along a": -1.19, "field along b": -1.83, "field along c": -0.279, "mean": -1.1}, "equal_relaxation_times": {"field along a": -1.25, "field along b": -3.32, "field along c": -0.563, "mean": -1.71}}, "PBEsol": {"equal_mean_free_paths": {"field along a": -1.56, "field along b": -1.57, "field along c": -0.141, "mean": -1.09}, "equal_relaxation_times": {"field along a": -1.3, "field along b": -2.85, "field along c": -0.48, "mean": -1.54}}, "LAK": {"equal_mean_free_paths": {"field along a": -1.84, "field along b": -2.95, "field along c": -0.62, "mean": -1.8}, "equal_relaxation_times": {"field along a": -1.06, "field along b": -4.38, "field along c": -0.576, "mean": -2.0}}, "HSE06": {"equal_mean_free_paths": {"field along a": -0.724, "field along b": -1.75, "field along c": -0.348, "mean": -0.941}, "equal_relaxation_times": {"field along a": -0.456, "field along b": -3.4, "field along c": -0.55, "mean": -1.47}}, "r²SCAN with spin–orbit coupling": {"equal_mean_free_paths": {"field along a": -1.19, "field along b": -1.97, "field along c": -0.23, "mean": -1.13}, "equal_relaxation_times": {"field along a": -1.3, "field along b": -3.57, "field along c": -0.43, "mean": -1.77}}}, "its_mean_for_equal_paths": {"sign": "All 5 methods with a value have it negative, though they share that assumption.", "range_across_methods_1e-10_m3_C": 0.859, "as_percent_of_their_mean_size": 71.0}, "from_that_mean": {"r²SCAN": {"sign": "as of electrons", "Hall_density_1e22_per_cm3": 5.67, "Hall_density_per_atom": 1.11, "Hall_mobility_for_each_nm_of_path_cm2_V_s": 0.696}, "PBEsol": {"sign": "as of electrons", "Hall_density_1e22_per_cm3": 5.73, "Hall_density_per_atom": 1.12, "Hall_mobility_for_each_nm_of_path_cm2_V_s": 0.713}, "LAK": {"sign": "as of electrons", "Hall_density_1e22_per_cm3": 3.46, "Hall_density_per_atom": 0.679, "Hall_mobility_for_each_nm_of_path_cm2_V_s": 1.12}, "HSE06": {"sign": "as of electrons", "Hall_density_1e22_per_cm3": 6.63, "Hall_density_per_atom": 1.3, "Hall_mobility_for_each_nm_of_path_cm2_V_s": 0.576}, "r²SCAN with spin–orbit coupling": {"sign": "as of electrons", "Hall_density_1e22_per_cm3": 5.52, "Hall_density_per_atom": 1.08, "Hall_mobility_for_each_nm_of_path_cm2_V_s": 0.701}}, "by_band_in_r²SCAN_for_equal_paths": {"about": "The bands near the Fermi level, upwards in energy, but for those with next to no part. Two that a screw axis sticks together on a face of the zone count as one.", "bands": [{"percent_of_the_conductivity": 3.2, "part_of_the_mean_Hall_coefficient_1e-10_m3_C": 0.857}, {"percent_of_the_conductivity": 50.9, "part_of_the_mean_Hall_coefficient_1e-10_m3_C": 1.12}, {"percent_of_the_conductivity": 38.9, "part_of_the_mean_Hall_coefficient_1e-10_m3_C": -1.82}, {"percent_of_the_conductivity": 7.1, "part_of_the_mean_Hall_coefficient_1e-10_m3_C": -1.26}]}, "magnetoresistance": {"about": "The rise of the resistivity in a field, in % and to no finer than 0.001, for equal paths. It depends only on the field times the path. A mean is over fields and currents along x, y and z. These values have no lab check.", "transverse_mean": {"r²SCAN": {"100 T nm": 2.3, "1000 T nm": 52.0}, "PBEsol": {"100 T nm": 2.4, "1000 T nm": 53.0}, "LAK": {"100 T nm": 2.3, "1000 T nm": 50.0}, "HSE06": {"100 T nm": 2.3, "1000 T nm": 51.0}, "r²SCAN with spin–orbit coupling": {"100 T nm": 3.3, "1000 T nm": 65.0}}, "longitudinal_mean": {"r²SCAN": {"100 T nm": 1.3, "1000 T nm": 22.0}, "PBEsol": {"100 T nm": 1.3, "1000 T nm": 22.0}, "LAK": {"100 T nm": 1.3, "1000 T nm": 23.0}, "HSE06": {"100 T nm": 1.2, "1000 T nm": 22.0}, "r²SCAN with spin–orbit coupling": {"100 T nm": 1.2, "1000 T nm": 18.0}}, "in_r²SCAN_at_100_T_nm": {"field along x": {"current along x": 0.96, "current along y": 1.5, "current along z": 4.2}, "field along y": {"current along x": 1.6, "current along y": 0.84, "current along z": 2.7}, "field along z": {"current along x": 2.1, "current along y": 1.9, "current along z": 2.0}}}, "Fermi_surface": {"r²SCAN": {"rho_lambda_1e-16_ohm_m2": {"along a": 13.2, "along b": 13.6, "along c": 24.6, "mean": 15.8}, "mean_speed_1e5_m_s": 4.66, "ballistic_conductance_1e15_S_m2": {"(001)": 0.359, "(100)": 0.507, "(010)": 0.51, "(110)": 0.529, "(101)": 0.463, "(011)": 0.478, "(111)": 0.499}}, "PBEsol": {"rho_lambda_1e-16_ohm_m2": {"along a": 12.6, "along b": 13.4, "along c": 23.6, "mean": 15.3}, "mean_speed_1e5_m_s": 4.4, "ballistic_conductance_1e15_S_m2": {"(001)": 0.376, "(100)": 0.53, "(010)": 0.522, "(110)": 0.545, "(101)": 0.48, "(011)": 0.49, "(111)": 0.514}}, "LAK": {"rho_lambda_1e-16_ohm_m2": {"along a": 13.4, "along b": 13.6, "along c": 26.4, "mean": 16.1}, "mean_speed_1e5_m_s": 4.74, "ballistic_conductance_1e15_S_m2": {"(001)": 0.339, "(100)": 0.498, "(010)": 0.506, "(110)": 0.523, "(101)": 0.453, "(011)": 0.472, "(111)": 0.493}}, "HSE06": {"rho_lambda_1e-16_ohm_m2": {"along a": 13.5, "along b": 14.1, "along c": 25.8, "mean": 16.3}, "mean_speed_1e5_m_s": 5.33, "ballistic_conductance_1e15_S_m2": {"(001)": 0.341, "(100)": 0.494, "(010)": 0.492, "(110)": 0.513, "(101)": 0.452, "(011)": 0.462, "(111)": 0.484}}, "r²SCAN with spin–orbit coupling": {"rho_lambda_1e-16_ohm_m2": {"along a": 13.4, "along b": 13.8, "along c": 25.7, "mean": 16.1}, "mean_speed_1e5_m_s": 4.56, "ballistic_conductance_1e15_S_m2": {"(001)": 0.344, "(100)": 0.498, "(010)": 0.501, "(110)": 0.52, "(101)": 0.453, "(011)": 0.47, "(111)": 0.491}}}, "at_0_K": {"Hall_coefficient_1e-10_m3_C": {"r²SCAN": {"equal_mean_free_paths": {"field along a": -0.656, "field along b": -1.16, "field along c": -0.069, "mean": -0.627}, "equal_relaxation_times": {"field along a": -1.53, "field along b": -3.25, "field along c": -0.537, "mean": -1.77}}}, "largest_change_of_a_component_with_finer_meshes_and_sheets_in_r²SCAN": {"equal_mean_free_paths": {"1e-10_m3_C": 0.012, "percent_of_the_largest_component": 1.0}, "equal_relaxation_times": {"1e-10_m3_C": 0.004, "percent_of_the_largest_component": 0.1}}}, "copper_calculated_likewise": {"Hall_coefficient_at_295_K_1e-10_m3_C": {"with_the_phonons'_scattering": {"r²SCAN": -0.399, "PBEsol": -0.389, "RPBE": -0.477}, "equal_mean_free_paths": {"r²SCAN": -0.357, "PBEsol": -0.358, "LAK": -0.35, "HSE06": -0.375}, "equal_relaxation_times": {"r²SCAN": -0.452, "PBEsol": -0.453, "LAK": -0.444, "HSE06": -0.472}}, "transverse_magnetoresistance_at_100_T_nm_percent": {"r²SCAN": 0.027, "PBEsol": 0.027, "LAK": 0.027, "HSE06": 0.028}}, "structure_in_r²SCAN": {"conventional_cell": {"lengths_A": [6.9859, 4.4546, 7.5556], "angles_deg": [90.0, 90.0, 90.0]}, "primitive_vectors_A": [[6.9859, 0.0, 0.0], [0.0, 4.4546, 0.0], [0.0, 0.0, 7.5556]], "fractional_sites": [["Y", 0.0145, 0.25, 0.2016], ["Y", 0.4855, 0.75, 0.7016], ["Y", 0.9855, 0.75, 0.7984], ["Y", 0.5145, 0.25, 0.2984], ["Pd", 0.2885, 0.25, 0.908], ["Pd", 0.2115, 0.75, 0.408], ["Pd", 0.7115, 0.75, 0.092], ["Pd", 0.7885, 0.25, 0.592], ["Ga", 0.1824, 0.25, 0.5793], ["Ga", 0.3176, 0.75, 0.0793], ["Ga", 0.8176, 0.75, 0.4207], ["Ga", 0.6824, 0.25, 0.9207]]}, "notes_on_the_results": {"doubts": ["In HSE06 the program warned of a possible lower state, with a gap or unpaired spins, though true metals can get that warning too. None was searched for.", "In r²SCAN its bands' parts of the mean Hall coefficient for equal paths nearly cancel, so unequal scattering could change even its sign."]}, "run_times": ["r²SCAN relaxation of the crystal, with a search for lower electronic states, in our DFT code (12 atoms): 158 s on 32 vCPUs (AMD EPYC).", "r²SCAN Fermi sheets at 295 K, with their orbits in a magnetic field, in our DFT code, in which at least one calculation stopped for want of memory: 74 s on 16 vCPUs (AMD EPYC).", "r²SCAN Fermi sheets at 295 K, with their orbits in a magnetic field, in our DFT code (12 atoms): 68 s on 16 vCPUs (Intel Xeon).", "r²SCAN Fermi sheets at 0 K, with their orbits in a magnetic field, in our DFT code, 2 runs (12 atoms): 50 to 147 s each on 16 vCPUs (Intel Xeon).", "PBEsol Fermi sheets at 295 K, with their orbits in a magnetic field, in our DFT code, in which at least one calculation stopped for want of memory: 75 s on 16 vCPUs (AMD EPYC).", "PBEsol Fermi sheets at 295 K, with their orbits in a magnetic field, in our DFT code (12 atoms): 43 s on 16 vCPUs (AMD EPYC).", "LAK Fermi sheets at 295 K, with their orbits in a magnetic field, in our DFT code, in which at least one calculation stopped for want of memory: 176 s on 16 vCPUs (Intel Xeon).", "LAK Fermi sheets at 295 K, with their orbits in a magnetic field, in our DFT code (12 atoms): 56 s on 16 vCPUs (AMD EPYC).", "HSE06 Fermi sheets at 295 K, with their orbits in a magnetic field, in our DFT code (12 atoms): 294 s on 16 vCPUs (AMD EPYC).", "r²SCAN with spin–orbit coupling Fermi sheets at 295 K, with their orbits in a magnetic field, in our DFT code, in which at least one calculation stopped for want of memory: 380 s on 16 vCPUs (AMD EPYC).", "r²SCAN with spin–orbit coupling Fermi sheets at 295 K, with their orbits in a magnetic field, in our DFT code (12 atoms): 146 s on 16 vCPUs (AMD EPYC).", "r²SCAN Fermi sheets at 295 K, for the sum over their triangles, in our DFT code (12 atoms): 674 s on 16 vCPUs (Intel Xeon).", "PBEsol Fermi sheets at 295 K, for the sum over their triangles, in our DFT code (12 atoms): 74 s on 16 vCPUs (AMD EPYC).", "LAK Fermi sheets at 295 K, for the sum over their triangles, in our DFT code (12 atoms): 95 s on 16 vCPUs (Intel Xeon).", "r²SCAN with spin–orbit coupling Fermi sheets at 295 K, for the sum over their triangles, in our DFT code (12 atoms): 116 s on 16 vCPUs (AMD EPYC)."]}